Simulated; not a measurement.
{"formula": "SnSeS", "space_group": "P3m1", "property": "point defect", "of": {"defect": "Ni on Sn's site"}, "method": {"name": "r²SCAN+rVV10 supercell at one k-point, searched from several starting structures in PBEsol, corrected for its size, and set against HSE06's band edges", "program": "VASP 6.6.1, with our DFT code for the band edges and the permittivity, and pydefect 0.10.1 for the correction", "known_error": "Twenty-nine levels of Ti to Cu, nearly all in tetrahedral semiconductors, were 0.2 eV from measured ones on average, but both in gaps of over 3.5 eV were 0.8 too high; formation energies were 0.5 eV off for Schottky and Frenkel pairs, nearly all in halides, and a like calculation of neutral oxygen vacancies was 0.8 eV off."}, "notes": ["Charges from +2 to −4 were calculated, in a supercell of 54 atoms whose images lie 11.2 Å apart. There, at one mean-value k-point, away from Γ, VASP relaxed 29 defect structures with PBEsol, and then, with r²SCAN+rVV10, the best at each charge that the defect held. A relaxation stops, often at its first step in the second functional, once it is predicted to gain under 4 meV more in the first or 8 meV in the second, and that gain is counted. One that runs out of steps may have up to 50 meV left. The size correction (after Kumagai and Oba) uses a static permittivity of 6.7 to 19.0 by axis.", "The remaining notes are on the crystal's structure and ground state.", "The gap in r²SCAN+rVV10 is typically 20 to 30% too narrow, by our tests.", "With spin–orbit coupling a gap in r²SCAN+rVV10 is usually too narrow, so it needn't be nearer the real one than the gap without."], "caution": "Some of these results are doubtful; see the notes after them.", "values": {"host_band_gap_eV": 1.62, "stable_charges": [2, 0, -1], "transition_levels": [{"charges": "+2/0", "above_valence_band_eV": 0.19, "below_conduction_band_eV": 1.44}, {"charges": "0/-1", "above_valence_band_eV": 1.26, "below_conduction_band_eV": 0.36}], "formation_energy_with_fermi_level_at_valence_band_top_eV": {"+2": 0.43, "+1": 0.83, "0": 0.8, "-1": 2.06}, "formation_energy_with_fermi_level_in_mid_gap_eV": 0.8, "growth_for_these_energies": {"favours_the_defect": "most", "chemical_potentials_from_elements_at_0_K_eV": {"Ni": -0.78, "Sn": -0.97}, "in_equilibrium_with": ["the phases into which the crystal would decompose, in its place", "solid SnS₂ from the Materials Project", "solid NiS₂ from the Materials Project"]}, "unpaired_electrons": {"+2": 0, "0": 0, "-1": 1}, "capture_of_a_carrier": {"charge_before": 2, "captures": "electron", "zero_phonon_line_eV": 1.23, "relaxation_energy_eV": 0.78, "mean_phonon_energy_meV": 15, "huang_rhys_factor": 52.7, "classical_barrier_to_nonradiative_capture_eV": 0.06, "emission_peak_if_radiative_eV": null, "emission_width_at_300_K_eV": null}}, "structure": {"cell": {"a": 3.744, "c": 6.097}, "sites": [["Sn", "1a", 0, 0, 0], ["Se", "1b", "1/3", "2/3", 0.2611], ["S", "1c", "2/3", "1/3", 0.7624]], "relaxed_in": "r²SCAN+rVV10", "starting_structure": "a calculated one from the Materials Project"}, "ground_state": {"method": "r²SCAN+rVV10", "program": "our DFT code", "energy_above_hull_meV_per_atom": 14, "magnetic_order": "none"}, "notes_on_the_results": {"notes": ["Aligned by the mean electrostatic potential, HSE06's valence-band top lies 0.24 eV below r²SCAN+rVV10's, and its conduction-band bottom 0.18 eV above r²SCAN+rVV10's, whose gap is 1.20 eV with the supercell's settings. These values leave out spin–orbit coupling, which narrows the ground state's gap by 0.12 eV. Unless it is said below, a deep level stays put while those edges move, so its depth changes by that edge's shift.", "The level (+2/0) takes more than one electron at once (negative U), and there the charge +1 lies 0.21 eV higher.", "At a charge of −1, with one unpaired electron and 69% of the atoms' spin on one Ni, it has 3 S at 2.34 to 2.48 Å and 3 Se at 2.42 to 2.56 Å, where Sn had 3 S at 2.60 Å and 3 Se at 2.68 Å. At a charge of 0, it has 3 S at 2.35 to 2.38 Å and 3 Se at 2.44 Å, where Sn had 3 S at 2.60 Å and 3 Se at 2.68 Å. At a charge of +2, it has 3 S at 2.27 to 2.37 Å and 3 Se at 2.40 to 2.49 Å, where Sn had 3 S at 2.60 Å and 3 Se at 2.68 Å, and 2 S atoms have moved 0.8 to 0.9 Å off their sites, and two S have formed a bond of 2.01 Å.", "These energies put the crystal 14 meV per atom above its competing phases of other formulas, which is within the functional's error, so it is taken as level with them, which narrows the chemical potentials' range or fixes them.", "At a charge of +2 the defect can capture an electron from the conduction-band bottom, which frees 1.23 eV. The atoms then move, by 9.9 amu^½ Å in mass-weighted distance, and give 0.78 eV to phonons, so the emission peaks at 0.44 eV. Of that relaxation, 0.19 eV is the correction for the cell's size, mostly for the ions' polarisation beyond it. The motion and its forces are only those within the cell. By the forces that set off that motion, the phonons' mean energy is 15 meV, and so the Huang–Rhys factor is 53. That makes the band 0.25 eV wide at half its height in the cold, and 0.48 eV at 300 K. The two states' parabolas cross 0.06 eV up, which is the classical barrier to capture without light. Any error in HSE06's gap passes into these energies. This capture is at the level (+2/+1), 0.40 eV above the valence-band top and 1.23 eV below the conduction-band bottom. That isn't among the levels above, since the state at a charge of +1 misses being stable by 0.21 eV where it comes nearest. In that state, with one unpaired electron, it has 3 S at 2.36 to 2.38 Å and 3 Se at 2.43 to 2.47 Å, where Sn had 3 S at 2.60 Å and 3 Se at 2.68 Å. Stiff modes rule the phonons' mean energy, so the Huang–Rhys factor is a lower bound. This isn't the light of a transition within Ni's own d or f shells, which wasn't calculated. By these energies so much of what the capture frees goes to phonons that it would hardly give light, so its peak and width are only for information. In our tests in GaN, this method's emission peaks were 0.15 to 0.9 eV too low.", "Where Ni has a partly filled d or f shell, its levels are less sure, since r²SCAN misplaces such a shell. That near the valence-band top, and at so high a charge, (+2/0) may not lie in the gap at all, given the error of the correction for the cell's size.", "The level (+2/0) lies inside r²SCAN's own valence band, and would leave the gap if it moved with that edge to HSE06's. Only the nearest neighbours are listed, so longer bonds may be left out.", "The remaining notes are on the crystal's structure and ground state.", "Another structure of this formula, one from OQMD in space group Pmn2_1, lies 9 meV per atom below the crystal."]}, "run_times": {"this_property": ["Our DFT code, r²SCAN single point, 2 runs (3 atoms): 6 s (144 k-points) and 11 s (600 k-points) on 4 vCPUs (AMD EPYC).", "Our DFT code, r²SCAN single point with band energies, 3 runs (3 atoms, 144 k-points): from 6 s (bands at 35 k-points) to 8 s (bands at 127 k-points) on 4 vCPUs (AMD EPYC), summing to 20 s.", "Our DFT code, HSE06 single point with band energies (3 atoms, 243 k-points, bands at 5 k-points): 41 s on 16 vCPUs (Intel Xeon).", "Our DFT code, r²SCAN single point with band energies (3 atoms, 288 k-points, bands at 4 k-points): 4 s on 4 vCPUs (Intel Xeon).", "Our DFT code, r²SCAN DFPT Γ-point phonons, permittivity and Born charges with their ground state (3 atoms, 243 k-points, further k-points of its own for the field's response): 44 s on 4 vCPUs (Intel Xeon).", "pydefect, finite-size charge corrections, 31 runs: 2 to 3 s each on 4 vCPUs, summing to 71 s.", "Its runs, timed or not, include those on the perfect crystal, and any on an element, but not those behind its hull of competing phases."]}}